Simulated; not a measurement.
{"formula": "HfB", "space_group": "Pnma", "property": "vacancy", "of": {"defect": "B vacancy", "charge": 0}, "method": {"name": "r²SCAN supercell, relaxed in a fixed cell", "program": "dft", "known_error": "In 25 pure metals the vacancy's energy was 0.3 eV from the measured one on average and up to 1.1 eV off; no alloy or metallic compound was checked, and of magnetic compounds only two oxides, whose O vacancies were 0.3 and 0.9 eV too high."}, "notes": ["It is in a supercell of 64 atoms that repeats every 9.8 Å.", "Its cell was run without spin, so no moment was looked for.", "In the compound the chemical potential of B is at most its element's, and wherever it is lower, the vacancy costs less by as much.", "The values leave out spin–orbit coupling."], "values": {"formation_energy_with_its_atom_put_in_its_element_eV": 3.03, "the_same_with_no_atom_moved_eV": 3.7, "element_as": "α-rhombohedral B (space group R-3m)", "change_of_net_moment_muB": null}, "structure": {"cell": {"a": 6.522, "b": 3.218, "c": 4.921}, "sites": [["Hf", "4c", 0.1779, 0.25, 0.1253], ["B", "4c", 0.0292, 0.25, 0.5944]], "relaxed_in": "r²SCAN", "starting_structure": "a calculated one from the Alexandria database"}, "ground_state": {"method": "r²SCAN", "program": "dft", "energy_above_hull_meV_per_atom": 14, "magnetic_order": "none"}, "notes_on_the_results": {"notes": ["Relaxing moves the nearest atoms: 2 B by 0.24 Å outwards.", "A learned potential (PET-OMat) gave DFT its first guess, and found no other low minimum by pushing the atoms around this vacancy."]}, "run_times": {"this_property": ["The learned potential PET-OMat, relaxations of a supercell with a vacancy (63 atoms, 1 defect position): 31 s on 16 vCPUs (AMD EPYC).", "r²SCAN relaxation in a fixed cell, 2 runs (3×3×3 k-mesh): 93 s (63 atoms, 5 steps) and 94 s (64 atoms, 4 steps) on 16 vCPUs (Intel Xeon).", "r²SCAN single point, 2 runs (8 atoms): 13 s (216 k-points) and 21 s (1,536 k-points) on 4 vCPUs (Intel Xeon).", "r²SCAN single point, 2 runs (63 atoms): 82 s (3×3×3 k-mesh) and 5.7 min (192 k-points) on 16 vCPUs (Intel Xeon).", "Together these used 2.9 vCPU-hours.", "Its runs, timed or not, include those on the perfect crystal, but not any shared ones behind its element's energy."]}}